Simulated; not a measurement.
{"formula": "Hf2ZrC2", "space_group": "R-3m", "property": "plasma frequency and Fermi velocity", "method": {"name": "r²SCAN", "program": "The DFT code and BoltzTraP2 26.3.1", "known_error": "In our tests on 28 metals, its plasma frequencies missed the measured ones by 13% in the median and were mostly too high, most of all in the magnets Fe and FeSn, at 1.7 and 2.6 times the measured."}, "notes": ["BoltzTraP2 interpolated the bands from 319 irreducible k-points. The sums over the Fermi surface are at 300 K, without spin–orbit coupling. The plasma frequency is Drude's, unscreened. All electrons are taken to have one mean free path λ, which isn't calculated. Correlations that make electrons heavier are left out."], "structure": {"cell": {"a": 3.309, "c": 24.063}, "sites": [["Hf", "6c", 0, 0, 0.2257], ["Zr", "3a", 0, 0, 0], ["C", "6c", 0, 0, 0.3926]], "relaxed_in": "r²SCAN", "starting_structure": "a calculated one from the Alexandria database"}, "values": {"plasma_frequency_eV": 3.55, "rms_fermi_velocity_1e5_m_per_s": 3.83, "resistivity_times_mean_free_path_1e-16_ohm_m2": 16.5, "lowest_plasma_frequency_eV": 3.04, "highest_plasma_frequency_eV": 3.78, "resistivity_times_mean_free_path_along_best_axis_1e-16_ohm_m2": 14.6, "resistivity_times_mean_free_path_along_worst_axis_1e-16_ohm_m2": 22.6}, "ground_state": {"method": "r²SCAN", "program": "dft", "energy_above_hull_meV_per_atom": 42, "magnetic_order": "none"}, "notes_on_the_results": {"notes": ["The plasma frequency is 3.78 eV in the ab plane and 3.04 along c, with a root mean square of 3.55. On their own k-mesh, these sums have 0.50 states per eV and atom at the Fermi level.", "The resistivity times λ is 14.6 × 10⁻¹⁶ Ω m² in the ab plane and 22.6 along c, with a harmonic mean of 16.5."]}, "run_times": {"this_property": ["r²SCAN single point with band energies, 3 runs (5 atoms, 722 k-points): from 12 s (bands at 112 k-points) to 16 s (bands at 320 k-points) on 4 vCPUs (AMD EPYC), summing to 44 s.", "BoltzTraP2, band interpolation and Boltzmann transport, 2 runs (5 atoms, 3 bands): 3 s (112 irreducible k-points) and 4 s (319 irreducible k-points) on 4 vCPUs (Intel Xeon).", "Together these used 3.4 vCPU-minutes."]}}